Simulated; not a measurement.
{"material": "amorphous Ti₇₆La₂₄ oxide", "family": "optical oxide films and glasses", "design": {"base": "Ti", "second": "La", "second_percent": 24, "third": null, "third_percent": 0, "fourth": null, "fourth_percent": 0}, "nominal_atomic_percent": {"La": 8.33, "O": 65.28, "Ti": 26.39}, "method": "One cell of this glass, which learned potentials quenched from the melt and DFT then relaxed. One cell's values scatter about the glass's. Springs kept the hot anions from pairing. So fast a quench leaves more disorder than a real glass has, and the composition may really crystallise or unmix. VASP then calculated the cells in r²SCAN+rVV10 at one k-point, without spin. A cell counts as relaxed if no force is over 0.15 eV/Å. A learned potential proposes how the ions follow a strain or a field, and directions in which it slides are pinned. That can leave one cell's modulus a fifth too high. The moduli are Voigt's averages, an upper bound. Neighbours are counted within 1.32 times the cation's usual distance to its three nearest anions, and their means are over the cations. The mean bond length averages each kind of bond's median. The formation energy is from the elements' crystals and molecules, whose runs had their own cutoff and k-meshes, with no correction. The electrons' responses are plain r²SCAN's. The spectrum is of independent electrons on a finer mesh, with the empty bands raised by HSE06's shift. Tauc's line is fitted where α is 30,000 to 200,000 per cm, and no gap is given where it ends well below the cells' lowest transitions. The index is at 633 nm, from ε∞ in a finite field, with that spectrum's dispersion.", "check_against_measurements": {"summary": "Against measurements on dense films and bulk glasses of oxides and oxynitrides, this method's mean error, and its root-mean-square error in a change, were: density 1% low and 5% (45 cases); Young's modulus 18% low and 21% (29 cases); index 1% high and 3% (34 cases); dielectric constant κ 3% low and 37% (76 cases); Tauc gap 13% low and 23% (31 cases, and 1 with no value). Over amorphous materials of all sorts, they were 1% high and 2% for 50 bond lengths, and 1% high and 13% for 53 coordination numbers. No formation energy or thermal conductivity was compared.", "properties": {"density": {"bar": "met", "least_change_taken_as_resolved": "12%"}, "Young's modulus": {"bar": "missed, with an error in a change of 21% (23% among films), against a bar of 11% and 64% for predicting no change", "least_change_taken_as_resolved": "26%"}, "refractive index": {"bar": "missed, with an error in a change of 4.1% among films, against a bar of 3.5% and 19% for predicting no change", "least_change_taken_as_resolved": "7%"}, "dielectric constant κ": {"bar": "missed, with an error in a change of 37% (45% among films), against a bar of 15% and 90% for predicting no change", "least_change_taken_as_resolved": "57%"}, "Tauc gap": {"bar": "missed, with an error in a change of 23%, against a bar of 9% and 39% for predicting no change", "least_change_taken_as_resolved": "26%"}, "mean bond length": {"bar": "missed, with an error in a change of 2.7% among films, against a bar of 2% and 22% for predicting no change", "least_change_taken_as_resolved": "4%"}, "mean coordination number": {"bar": "missed, with an error in a change of 13% (15% among films), against a bar of 10% and 69% for predicting no change", "least_change_taken_as_resolved": "17%"}}}, "atoms_in_the_cell": {"La": 8, "O": 64, "Ti": 26}, "density_g_per_cm3": 4.683, "youngs_modulus_gpa": 107.586, "mean_coordination": 6.235, "mean_bond_length_angstrom": 2.125, "formation_energy_ev_per_atom": -3.458, "static_dielectric_constant": 27.087, "refractive_index": 2.28, "tauc_gap_ev": 4.095, "bulk_modulus_gpa": 96.722, "shear_modulus_gpa": 40.919, "electronic_dielectric_constant": 4.936, "hse06_gap_between_levels_at_gamma_ev": 4.17, "failures": [], "structure_from_the_learned_potential": {"cubic_cell_side_angstrom": 10.615, "positions_angstrom": {"La": [[4.484, 6.172, 4.676], [9.744, 5.749, 9.05], [8.454, 0.073, 1.312], [8.012, 5.716, 2.965], [3.352, 9.601, 9.62], [3.124, 6.076, 0.554], [6.867, 1.099, 8.436], [0.21, 2.035, 8.341]], "O": [[0.434, 5.455, 7.054], [8.135, 4.897, 0.466], [4.544, 1.308, 9.482], [2.24, 1.455, 0.411], [8.857, 1.075, 3.91], [5.899, 1.582, 3.898], [0.088, 9.938, 3.951], [2.424, 2.363, 7.623], [5.195, 0.809, 1.447], [6.063, 7.13, 3.14], [1.495, 5.829, 9.419], [3.888, 2.545, 2.453], [8.646, 2.761, 7.9], [2.259, 4.333, 2.136], [2.57, 8.899, 4.49], [8.311, 5.163, 7.108], [8.425, 10.04, 9.482], [9.402, 8.179, 2.305], [3.536, 5.042, 7.564], [5.895, 9.411, 8.941], [7.205, 1.784, 5.98], [6.328, 4.194, 5.992], [1.973, 8.451, 0.936], [4.659, 9.466, 3.373], [2.928, 6.857, 2.932], [5.844, 4.126, 8.631], [0.72, 10.523, 9.268], [8.364, 8.176, 7.699], [3.456, 3.733, 10.013], [3.395, 9.969, 7.128], [9.902, 8.006, 9.971], [5.949, 4.394, 3.263], [8.775, 4.055, 4.521], [8.193, 7.334, 4.793], [10.008, 4.244, 2.344], [3.517, 1.455, 4.757], [1.283, 8.322, 8.035], [7.045, 6.403, 9.121], [10.039, 2.301, 5.668], [1.344, 0.272, 6.078], [3.628, 7.365, 9.116], [4.791, 2.09, 6.978], [3.935, 3.9, 4.882], [4.361, 8.485, 1.146], [7.144, 8.55, 0.702], [1.516, 4.721, 4.483], [8.139, 1.948, 10.377], [10.091, 1.883, 1.636], [9.708, 0.088, 7.265], [10.458, 6.494, 3.903], [6.322, 9.797, 5.874], [10.332, 3.655, 9.998], [7.087, 9.889, 3.053], [8.673, 9.661, 5.284], [2.533, 6.95, 6.105], [6.024, 6.962, 6.452], [1.068, 2.154, 3.469], [0.538, 6.371, 1.231], [0.135, 10.125, 1.215], [7.883, 2.804, 2.31], [5.448, 5.941, 0.683], [0.249, 8.065, 5.746], [5.727, 3.264, 0.581], [2.584, 10.612, 2.53]], "Ti": [[6.403, 4.913, 10.352], [1.961, 8.944, 6.09], [4.035, 2.171, 0.342], [1.127, 0.937, 1.753], [10.131, 0.391, 5.406], [2.362, 6.609, 8.102], [0.108, 8.184, 0.971], [5.945, 8.581, 2.141], [4.275, 0.63, 3.045], [9.76, 8.377, 4.175], [3.921, 3.501, 8.266], [5.346, 2.763, 5.371], [7.199, 0.203, 4.645], [9.699, 2.706, 3.61], [0.791, 5.332, 2.699], [0.876, 6.183, 5.55], [7.418, 8.28, 6.153], [3.02, 8.657, 2.574], [10.249, 9.389, 8.517], [2.587, 3.254, 3.662], [6.069, 2.888, 2.364], [7.305, 8.518, 9.436], [9.1, 3.199, 0.62], [8.297, 3.326, 6.238], [6.608, 5.517, 7.476], [3.049, 1.022, 6.488]]}}, "structure_relaxed_by_dft": {"cubic_cell_side_angstrom": 10.622, "positions_angstrom": {"La": [[4.49, 6.136, 4.677], [9.747, 5.754, 9.068], [8.457, 0.071, 1.309], [8.016, 5.702, 2.974], [3.375, 9.602, 9.624], [3.115, 6.087, 0.558], [6.874, 1.103, 8.446], [0.224, 2.01, 8.347]], "O": [[0.44, 5.509, 7.056], [8.147, 4.898, 0.465], [4.531, 1.321, 9.507], [2.217, 1.474, 0.435], [8.848, 1.084, 3.908], [5.904, 1.576, 3.899], [0.082, 9.975, 3.933], [2.424, 2.368, 7.626], [5.212, 0.839, 1.456], [6.068, 7.133, 3.164], [1.49, 5.845, 9.426], [3.882, 2.539, 2.457], [8.646, 2.733, 7.898], [2.27, 4.342, 2.148], [2.568, 8.936, 4.472], [8.319, 5.151, 7.126], [8.422, 10.051, 9.489], [9.423, 8.186, 2.306], [3.519, 5.038, 7.548], [5.898, 9.423, 8.951], [7.198, 1.781, 5.976], [6.323, 4.186, 6.019], [1.975, 8.443, 0.932], [4.661, 9.471, 3.364], [2.903, 6.862, 2.942], [5.836, 4.145, 8.646], [0.753, 10.527, 9.265], [8.369, 8.185, 7.696], [3.441, 3.747, 10.018], [3.401, 9.969, 7.14], [9.911, 8.015, 9.969], [5.951, 4.388, 3.29], [8.775, 4.052, 4.533], [8.215, 7.346, 4.784], [10.026, 4.245, 2.349], [3.535, 1.423, 4.764], [1.273, 8.321, 8.023], [7.053, 6.411, 9.131], [10.036, 2.293, 5.676], [1.353, 0.276, 6.088], [3.632, 7.359, 9.107], [4.792, 2.089, 6.999], [3.937, 3.869, 4.878], [4.363, 8.492, 1.154], [7.147, 8.545, 0.7], [1.534, 4.735, 4.493], [8.113, 1.953, 10.402], [10.084, 1.879, 1.637], [9.732, 0.068, 7.269], [10.467, 6.5, 3.902], [6.338, 9.81, 5.886], [10.318, 3.639, 9.986], [7.084, 9.889, 3.054], [8.686, 9.671, 5.283], [2.555, 6.981, 6.104], [6.041, 6.953, 6.436], [1.058, 2.155, 3.484], [0.526, 6.37, 1.226], [0.132, 10.129, 1.194], [7.892, 2.829, 2.326], [5.457, 5.963, 0.703], [0.276, 8.089, 5.716], [5.7, 3.3, 0.598], [2.591, 10.614, 2.51]], "Ti": [[6.408, 4.937, 10.365], [1.993, 8.95, 6.085], [4.009, 2.194, 0.354], [1.115, 0.929, 1.774], [10.148, 0.393, 5.408], [2.367, 6.599, 8.097], [0.109, 8.194, 0.966], [5.957, 8.576, 2.148], [4.28, 0.627, 3.05], [9.769, 8.384, 4.174], [3.915, 3.499, 8.273], [5.356, 2.744, 5.384], [7.215, 0.209, 4.647], [9.7, 2.709, 3.606], [0.794, 5.349, 2.695], [0.894, 6.199, 5.538], [7.426, 8.287, 6.152], [3.022, 8.663, 2.57], [10.29, 9.384, 8.511], [2.582, 3.257, 3.66], [6.077, 2.887, 2.364], [7.313, 8.532, 9.443], [9.104, 3.197, 0.621], [8.295, 3.325, 6.245], [6.615, 5.52, 7.486], [3.06, 1.018, 6.497]]}}, "run_times": ["melt and quench on the learned potential PET-MAD-S 1.6 (with VASP's single points, to correct its pressure), 6 runs (98 atoms): 7,545 to 11,417 s each on 4 vCPUs (AMD EPYC).", "r²SCAN+rVV10 relaxation in VASP, 6 runs (98 atoms): 342 to 1,511 s each on 16 vCPUs (AMD EPYC, Intel Xeon).", "r²SCAN response to a field in VASP, 4 runs (98 atoms): 1,563 to 3,011 s each on 16 vCPUs (AMD EPYC, Intel Xeon).", "r²SCAN+rVV10 force constants in VASP, 4 runs (98 atoms): 819 to 1,510 s each on 16 vCPUs (AMD EPYC, Intel Xeon).", "r²SCAN+rVV10 elastic constants in VASP, 5 runs (98 atoms): 1,342 to 3,623 s each on 16 vCPUs (AMD EPYC, Intel Xeon).", "HSE06 levels in VASP, 4 runs (98 atoms): 226 to 562 s each on 16 vCPUs (AMD EPYC, Intel Xeon).", "r²SCAN optical spectrum in VASP, 4 runs (98 atoms): 902 to 1,670 s each on 16 vCPUs (AMD EPYC).", "r²SCAN+rVV10 elastic constants in VASP, with no result: 3,242 s on 16 vCPUs (AMD EPYC)."]}